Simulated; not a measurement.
{"formula": "CHCl3", "space_group": "Pnma", "property": "band gap under pressure", "method": {"name": "r²SCAN+rVV10, from cells of slightly less and more volume with the shape and atoms relaxed, at 0 K", "program": "dft", "known_error": "In our tests of r²SCAN on nine mostly stiff crystals without moments, the gap's dE/d ln V was on average 1.0 eV from the measured one and its dE/dP 7 meV per GPa, though a soft crystal's error per GPa can be many times that."}, "notes": ["Its molecules, chains or layers are only weakly bound to one another, so the modulus, and any slope per GPa, is rough.", "The remaining notes are on the crystal's structure and ground state.", "In a crystal of molecules, the gap in r²SCAN+rVV10 was typically 35 to 45% narrower than by G₀W₀ in our tests."], "values": {"gap_slope_with_pressure_meV_per_GPa": -133, "gap_slope_with_log_volume_eV": 1.29, "least_direct_gap_slope_with_log_volume_eV": 1.22, "hydrostatic_bulk_modulus_GPa": 9.7}, "structure": {"cell": {"a": 7.252, "b": 9.292, "c": 5.745}, "sites": [["C", "4c", 0.0858, 0.25, 0.0214], ["H", "4c", 0.4403, 0.25, 0.4339], ["Cl", "4c", 0.1027, 0.25, 0.7138], ["Cl", "8d", 0.1877, 0.0941, 0.1431]], "relaxed_in": "r²SCAN+rVV10", "starting_structure": "a measured one from the Crystallography Open Database"}, "ground_state": {"method": "r²SCAN+rVV10", "program": "dft", "energy_above_hull_meV_per_atom": 60, "band_gap_eV": 4.99, "magnetic_order": "none"}, "notes_on_the_results": {"notes": ["With 2% less and more volume (steps of 0.02 in ln V), and the shape and atoms relaxed, the pressure changes by +0.21 and −0.18 GPa, which is a bulk modulus of 9.7 GPa. Each 1% of volume changes a by 0.42%, b by 0.33% and c by 0.25%.", "The r²SCAN+rVV10 gap changes by −26 meV when squeezed and by +26 meV when stretched, so dE/d ln V is 1.29 eV and dE/dP is −132.9 meV per GPa.", "The least direct gap changes by −25 meV when squeezed and by +24 meV when stretched, so its dE/d ln V is 1.22 eV and its dE/dP is −126.3 meV per GPa.", "The remaining notes are on the crystal's structure and ground state.", "Its volume ends 5% smaller than in the measured structure from which it began. The calculation leaves out thermal and zero-point expansion."]}, "run_times": {"this_property": ["r²SCAN+rVV10 relaxation in a fixed cell, 8 runs (20 atoms, 96 k-points): from 4 s (1 step) to 25 s (3 steps) on 16 vCPUs, summing to 1.9 min.", "r²SCAN+rVV10 single point with band energies, 3 runs (20 atoms, 24 k-points, bands at 31 k-points): 7 to 16 s each on 16 vCPUs (Intel Xeon), summing to 31 s.", "Together these used 39 vCPU-minutes."]}}